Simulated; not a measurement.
{"formula": "LaOs4Sb12", "space_group": "Im-3", "property": "sound speeds, the Debye temperature, and rough estimates of the thermal conductivity", "method": {"name": "Christoffel's equation for sound, starting from the crystal as relaxed in optB86b-vdW", "program": "VASP 6.6.1", "run_in": "optB86b-vdW", "by_quantity": ["Debye temperature, longitudinal speed of sound, transverse speed of sound: optB86b-vdW, from the elastic constants"], "in_general": "The elastic constants, from strained cells in the ground state's own method, give the speeds and the Debye temperature. Cahill's model gives the conductivity of a glass, and Slack's formula a rough one for the crystal, with no scattering calculated and the anharmonicity guessed from Poisson's ratio. In our test on 51 measured crystals, with r²SCAN's elastic constants, Slack's was typically off by a factor of 2.6, either way. The ground state's own program gives the stresses. Our own scripts fit the elastic constants to them, and apply the published formulas."}, "structure": {"cell": {"a": 9.377}, "sites": [["La", "2a", 0, 0, 0], ["Os", "8c", 0.25, 0.25, 0.25], ["Sb", "24g", 0, 0.1571, 0.3398]], "relaxed_in": "optB86b-vdW", "starting_structure": "a calculated one from the Materials Project"}, "values": {"longitudinal_sound_speed_of_a_polycrystal_in_km/s": 4.33, "shear_sound_speed_of_a_polycrystal_in_km/s": 2.41, "Debye_mean_of_the_sound_speeds_in_km/s": 2.66, "highest_sound_speed_in_any_direction_in_km/s": 4.72, "lowest_sound_speed_in_any_direction_in_km/s": 2.12, "acoustic_impedance_of_a_polycrystal_in_MRayl": 41.2, "Debye_temperature_from_the_elastic_constants_in_K": 273, "least_lattice_thermal_conductivity_at_300_K_by_Cahill's_model_in_W/(m_K)": 0.57, "lattice_thermal_conductivity_at_300_K_by_Slack's_formula_in_W/(m_K)": null}, "notes_on_the_results": {"notes": ["Sound, from the elastic constants by VASP's optB86b-vdW: in a polycrystal 4.33 km/s lengthwise and 2.41 in shear, from a bulk modulus of 105 GPa, a shear modulus of 55.0 GPa and a density of 9.51 g/cm³. Its acoustic impedance is 41.2 MRayl.", "The three waves' speeds in km/s are 4.72, 2.12 and 2.12 along a. Over all directions they range from 2.12 to 4.72.", "Debye temperature: 273 K, from a mean speed of 2.66 km/s, which is over the single crystal's directions and weights the slowest waves most.", "Cahill's model gives 0.57 W/(m K) at 300 K for the conductivity that its lattice would have as a glass, which is roughly the least that it could have.", "In optB86b-vdW it is a metal, whose electrons carry and scatter heat, so Slack's estimate is left out."]}, "run_times": {"this_calculation": ["The learned potential PET-OMat, finite-difference Hessian to precondition DFT's relaxation, 2 runs (17 atoms): 11 to 12 s each on 4 vCPUs (AMD EPYC).", "VASP, optB86b-vdW relaxation in a fixed cell for the elastic constants, 2 runs (17 atoms, 7×7×7 k-mesh): 45 min (3 steps) and 55 min (4 steps) on 32 vCPUs (AMD EPYC).", "Together these used 53 vCPU-hours."]}}